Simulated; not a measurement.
{"formula": "Ba3SrRu2O9", "space_group": "P-3m1", "property": "band gap", "method": {"name": "HSE06, without phonons or spin–orbit coupling", "program": "dft", "known_error": "In our one test on a magnet of a 4d or 5d metal HSE06's gap was about 2 eV wider than the measured one, and in 44 magnetic insulators of 3d metals it missed by 0.7 eV on average."}, "notes": ["Excitations within a partly filled d shell can absorb light far below this gap.", "The remaining notes are on the crystal's structure and ground state.", "r²SCAN can choose the wrong magnetic order, or give one to a crystal that really has none."], "caution": "The crystal's structure or ground state is in some doubt; see the notes after the results.", "values": {"band_gap_eV": 2.6, "gap_type": "indirect", "valence_top_at": "L", "conduction_bottom_at": "M", "least_direct_gap_eV": 2.65, "least_direct_gap_at": "L"}, "structure": {"cell": {"a": 5.868, "c": 7.411}, "sites": [["Ba", "1a", 0, 0, 0], ["Ba", "2d", "1/3", "2/3", 0.3112], ["Sr", "1b", 0, 0, 0.5], ["Ru", "2d", "1/3", "2/3", 0.8428], ["O", "3e", 0.5, 0, 0], ["O", "6i", 0.1813, 0.8187, 0.6985]], "relaxed_in": "r²SCAN", "starting_structure": "a calculated one from the Alexandria database"}, "ground_state": {"method": "r²SCAN", "program": "dft", "energy_above_hull_meV_per_atom": 0, "band_gap_eV": 1.28, "magnetic_order": "antiferromagnetic"}, "notes_on_the_results": {"notes": ["The remaining notes are on the crystal's structure and ground state.", "The ground state leaves out spin–orbit coupling, which is strong on Ru, and can change or remove the moments, and with them the order and any gap."]}, "run_times": {"this_property": ["HSE06 single point with band energies (15 atoms, 36 k-points, bands at 3 k-points, spin-polarised): 52 s on 16 vCPUs (AMD EPYC)."]}}